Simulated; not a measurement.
{"formula": "SrBiOsO6", "space_group": "P-31c", "property": "magnetic ground state among collinear orders", "method": {"name": "r²SCAN", "program": "dft", "known_error": "On oxides and halides that come out as metals without a U in our tests, it told rightly whether a magnet has a net moment or is an antiferromagnet in 25 of 44, and gave moments to 32 of 38 that have no magnetic order. Its competing phases and elements may have used any of our builds. Put on one zero, their energies agreed within 0.13 meV per atom in nine of ten, but about one magnetic run in fifty ended in another state."}, "notes": ["The moments are spins alone, and a site's is that within a sphere whose radius is about 0.4 of its atom's shortest bond. That holds only a third to three quarters of a 4d or 5d ion's spin.", "The values with spin–orbit coupling rest on a further run, with no atom moved and the spins started along c. All the others leave it out.", "The polarisation is averaged over about 0.1 eV.", "Without a U, r²SCAN can turn an insulating oxide or halide with moments into a metal.", "The magnetic orders were compared without spin–orbit coupling, which is strong on Os, and can change which is lowest.", "r²SCAN can give a metal moments that are too large, or that the real one lacks, and can choose the wrong order."], "caution": "Some of these results are doubtful; see the notes after them.", "values": {"magnetic_order": "ferromagnetic", "kind_of_order_is_decided_in_this_method": false, "net_moment_μB_per_formula_unit": 1.0, "magnetisation_T": 0.085, "site_moments_μB": {"Os": 0.53}, "spin_polarisation_at_fermi_level_percent": 100, "whole_band_gap_of_the_insulating_spin_eV": 1.38, "with_spin_orbit": {"sizes_of_spin_moments_μB": {"Os": 0.48}, "net_spin_moment_μB_per_formula_unit": 0.91}, "without_it_on_the_same_k_points": {"sizes_of_spin_moments_μB": {"Os": 0.53}, "net_spin_moment_μB_per_formula_unit": 1.0}, "list_of_orders": [{"order": "parallel spins", "energy_meV_per_magnetic_atom": 0}, {"order": "spins opposed in none of the Os–Os pairs at 5.59 Å and half at 6.02 Å", "energy_meV_per_magnetic_atom": 3.9}, {"order": "spins opposed in none of the Os–Os pairs at 5.59 Å and all at 6.02 Å", "energy_meV_per_magnetic_atom": 4.2}, {"order": "spins opposed in 2/3 of the Os–Os pairs at 5.59 Å and 1/3 at 6.02 Å", "energy_meV_per_magnetic_atom": 44}]}, "structure": {"cell": {"a": 5.592, "c": 10.158}, "sites": [["Sr", "2b", 0, 0, 0], ["Bi", "2c", "1/3", "2/3", 0.25], ["Os", "2d", "2/3", "1/3", 0.25], ["O", "12i", 0.0486, 0.3899, 0.6447]], "relaxed_in": "r²SCAN", "starting_structure": "a calculated one from the Alexandria database"}, "ground_state": {"method": "r²SCAN", "program": "dft", "energy_above_hull_meV_per_atom": 24}, "notes_on_the_results": {"notes": ["By their coarse meshes of k-points, the list's energies can be several meV off.", "The magnetic order is undecided, since the lowest states are too close to rank with confidence. The values are for one of them.", "This is the lowest state found from nine collinear starts. The list's distances and energies, per Os, are from rougher runs with fewer k-points, on the structure relaxed from parallel spins. The list leaves out further states, from +46 up.", "The Os ions lie on a symmetry axis and, by a rough count from the net moment, may have their d level partly filled. Uniform strains that split it led to no clearly lower state, but no run started from a Jahn–Teller distortion that alternates from ion to ion. So r²SCAN could have missed a gap that needs such a distortion, or an order of the orbitals or charges.", "It is a half-metal, with its gap in the minority spin."]}}